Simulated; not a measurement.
{"formula": "CoNiP2", "space_group": "Pmc2_1", "property": "magnetic ground state among collinear orders", "method": {"name": "r²SCAN", "program": "dft", "known_error": "On metals of V to Ni other than oxides and halides in our tests, it told rightly whether a magnet has a net moment or is an antiferromagnet in 82 of 96, made strong magnets' net moments 14% too large on average, and gave moments to 13 of 22 that have no magnetic order. Its competing phases and elements may have used any of our builds. Put on one zero, their energies agreed within 0.13 meV per atom in nine of ten, but about one magnetic run in fifty ended in another state."}, "notes": ["The moments are spins alone, and a site's is that within a sphere whose radius is about 0.4 of its atom's shortest bond.", "r²SCAN puts the magnetic metals Cr, Fe and Co too low in energy beside many of their compounds, so one that has been made can seem unstable, most of all where that element is among its competing phases.", "Plain r²SCAN's moments in the antiferromagnetic metals that we tested were about right where the measured ones are large, but 1 to 2 μB too high where those are about 2 μB or less. Plain r²SCAN also gives moments, small or large, to many metals that have no magnetic order."], "caution": "Some of these results are doubtful; see the notes after them.", "structure": {"cell": {"a": 3.326, "b": 5.738, "c": 4.956}, "sites": [["Co", "2a", 0, 0.037, 0], ["Ni", "2b", 0.5, 0.4655, 0.0094], ["P", "2a", 0, 0.3247, 0.3], ["P", "2b", 0.5, 0.1635, 0.7126]], "relaxed_in": "r²SCAN", "starting_structure": "a guess, made by putting other elements into another crystal's structure, and relaxing or resizing it with learned potentials"}, "values": {"magnetic_order": "antiferromagnetic", "kind_of_order_is_decided_in_this_method": true, "net_moment_μB_per_formula_unit": 0.0, "site_moments_μB": {"Co": [0.34, -0.34]}, "list_of_orders": [{"order": "the ground state's order (spins opposed in all of the Co–Co pairs at 3.33 Å and all at 5.73 Å)", "energy_meV_per_magnetic_atom": -5.1}, {"order": "spins opposed in all of the Co–Co pairs at 3.33 Å and none at 5.73 Å (0.2 μB on Co)", "energy_meV_per_magnetic_atom": -1.7}, {"order": "no moments", "energy_meV_per_magnetic_atom": 0}]}, "ground_state": {"method": "r²SCAN", "program": "dft", "energy_above_hull_meV_per_atom": 90}, "notes_on_the_results": {"notes": ["By their coarse meshes of k-points, the list's energies can be several meV off.", "Spins are parallel out to 2.51 Å, and opposed in all of the Co–Co pairs at 3.33 Å and in all at 4.17 Å. The spins form alternating (110) layers, 2.9 Å apart. DFT often gives a metal weak moments that the real one lacks, so this one's may not be real.", "This is the lowest state found from 13 collinear starts. The list's distances and energies, per Co, are from rougher runs with fewer k-points, on the structure relaxed from parallel spins. With the two compared states relaxed and with the full k-points, this state lies 5.0 meV per Co below the state without moments."]}}